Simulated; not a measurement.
{"formula": "CuTi2(PO4)3", "space_group": "R-3c", "property": "Bader charges", "method": {"name": "r²SCAN, with Bader's analysis of the density", "program": "our DFT code", "known_error": "In our tests on over 100 crystals, our DFT code's and VASP's mean charges of an element differed by 0.01 e in the median, and by about 0.3 e at most, in perchlorates, where our DFT code's match a calculation with all the electrons."}, "notes": ["A Bader charge is not an oxidation state: in a salt it's usually smaller, and in an alloy it also counts how the atoms share the space.", "Our own script averages the atoms' charges, and gives any maximum of the density on a bond between two like atoms of a non-metal or metalloid to those atoms.", "The remaining notes are on the crystal's structure and ground state.", "r²SCAN binds monovalent Cu in oxides too weakly against divalent Cu and the metal, by about 0.1 eV for each Cu atom in our test against measurement. So it makes Cu₂O unstable against CuO and Cu, though the real one is stable.", "r²SCAN puts Cu's and Ag's filled d levels too high, so such a compound's gap is typically 0.8 to 1.5 eV too narrow, and can close."], "structure": {"cell": {"a": 8.572, "c": 20.879}, "sites": [["Cu", "6b", 0, 0, 0], ["Ti", "12c", 0, 0, 0.1407], ["P", "18e", 0.2891, 0, 0.25], ["O", "36f", 0.0026, 0.1885, 0.19], ["O", "36f", 0.024, 0.1892, 0.9194]], "relaxed_in": "r²SCAN", "starting_structure": "a calculated one from the Materials Project"}, "values": {"mean_charges_e": {"Cu": 0.91, "Ti": 2.45, "P": 3.91, "O": -1.46}, "mean_basin_volumes_Å3": {"Cu": 13.5, "Ti": 6.8, "P": 2.8, "O": 15.2}}, "ground_state": {"method": "r²SCAN", "program": "our DFT code", "energy_above_hull_meV_per_atom": 13, "magnetic_order": "none"}, "run_times": {"this_property": ["Our DFT code, r²SCAN single point with Bader charges (36 atoms, 108 k-points): 27 s on 16 vCPUs (AMD EPYC)."]}}